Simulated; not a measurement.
{"formula": "Ga2S3", "space_group": "P6_1", "property": "Raman spectrum", "method": {"name": "harmonic modes at Γ, from force constants, Born charges and Raman tensors by perturbation theory in r²SCAN, with Placzek's formula for a powder's areas at 532 nm and 300 K, off resonance", "program": "The DFT code, with our own scripts for the modes, their symmetries and their areas", "known_error": "In our tests on 40 insulators, half of 110 measured Raman lines were met within 1.4%, and nine in ten within 7%; the line of largest area was the one that is measured strongest in 8 of 10 crystals (whose spectra we took from memory), and no efficiency was set against a measured one."}, "notes": ["Strongest means of largest area. Widths aren't calculated, and a narrow line may stand taller.", "Only a few kinds of bond are examined in naming a mode's motion, so it may also stretch others.", "The remaining notes are on the crystal's structure and ground state.", "The gap in r²SCAN is typically 20 to 30% too narrow, by our tests."], "caution": "Some of these results are doubtful; see the notes after them.", "values": {"lines_allowed_by_symmetry": 43, "strongest_line_cm-1": 227, "strongest_line_percent_of_area": 45, "strongest_line_efficiency_1e-9_per_cm_per_sr": 1000, "total_efficiency_1e-9_per_cm_per_sr": 2200, "lines": [{"frequency_cm-1": 45, "symmetry": "E2", "area_percent_of_strongest": null, "kinetic_energy_and_motion": "Ga 60%, S 40%"}, {"frequency_cm-1": 45, "symmetry": "A", "area_percent_of_strongest": null, "kinetic_energy_and_motion": "Ga 58%, S 42%"}, {"frequency_cm-1": 48, "symmetry": "A", "area_percent_of_strongest": null, "kinetic_energy_and_motion": "Ga 60%, S 40%"}, {"frequency_cm-1": 72, "symmetry": "E1", "area_percent_of_strongest": 1, "kinetic_energy_and_motion": "Ga 60%, S 40%"}, {"frequency_cm-1": 78, "symmetry": "E2", "area_percent_of_strongest": 2, "kinetic_energy_and_motion": "Ga 65%, S 35%"}, {"frequency_cm-1": 88, "symmetry": "A", "area_percent_of_strongest": 10, "kinetic_energy_and_motion": "S 74%, Ga 26%"}, {"frequency_cm-1": 89, "symmetry": "E1", "area_percent_of_strongest": 7, "kinetic_energy_and_motion": "S 58%, Ga 42%"}, {"frequency_cm-1": 104, "symmetry": "E1", "area_percent_of_strongest": 3, "kinetic_energy_and_motion": "Ga 66%, S 34%"}, {"frequency_cm-1": 105, "symmetry": "A", "area_percent_of_strongest": 6, "kinetic_energy_and_motion": "Ga 69%, S 31%"}, {"frequency_cm-1": 107, "symmetry": "E2", "area_percent_of_strongest": "<1", "kinetic_energy_and_motion": "Ga 53%, S 47%"}, {"frequency_cm-1": 126, "symmetry": "E1", "area_percent_of_strongest": "<1", "kinetic_energy_and_motion": "S 52%, Ga 48%"}, {"frequency_cm-1": 129, "symmetry": "E2", "area_percent_of_strongest": 3, "kinetic_energy_and_motion": "Ga 55%, S 45%"}, {"frequency_cm-1": 136, "symmetry": "A", "area_percent_of_strongest": 5, "kinetic_energy_and_motion": "Ga 67%, S 33%"}, {"frequency_cm-1": 140, "symmetry": "E2", "area_percent_of_strongest": 14, "kinetic_energy_and_motion": "Ga 62%, S 38%"}, {"frequency_cm-1": 146, "symmetry": "E1", "area_percent_of_strongest": 3, "kinetic_energy_and_motion": "Ga 68%, S 32%"}, {"frequency_cm-1": 147, "symmetry": "E2", "area_percent_of_strongest": 2, "kinetic_energy_and_motion": "Ga 55%, S 45%"}, {"frequency_cm-1": 158, "symmetry": "E1", "area_percent_of_strongest": 2, "kinetic_energy_and_motion": "Ga 71%, S 29%"}, {"frequency_cm-1": 159, "symmetry": "A", "area_percent_of_strongest": 4, "kinetic_energy_and_motion": "Ga 69%, S 31%"}, {"frequency_cm-1": 166, "symmetry": "E2", "area_percent_of_strongest": 1, "kinetic_energy_and_motion": "Ga 54%, S 46%"}, {"frequency_cm-1": 226, "symmetry": "E1", "area_percent_of_strongest": 6, "kinetic_energy_and_motion": "S 85%"}, {"frequency_cm-1": 227, "symmetry": "A", "area_percent_of_strongest": 100, "kinetic_energy_and_motion": "S 85%"}, {"frequency_cm-1": 245, "symmetry": "E2", "area_percent_of_strongest": "<1", "kinetic_energy_and_motion": "S 61%, Ga 39%"}, {"frequency_cm-1": 272, "symmetry": "E2", "area_percent_of_strongest": 2, "kinetic_energy_and_motion": "S 57%, Ga 43%"}, {"frequency_cm-1": 275, "symmetry": "E1", "area_percent_of_strongest": 2, "kinetic_energy_and_motion": "S 58%, Ga 42%"}, {"frequency_cm-1": 280, "symmetry": "A", "area_percent_of_strongest": "<1", "kinetic_energy_and_motion": "S 54%, Ga 46%"}, {"frequency_cm-1": 301, "symmetry": "A", "area_percent_of_strongest": 4, "kinetic_energy_and_motion": "S 74%, Ga 26%; stretches Ga–S"}, {"frequency_cm-1": 320, "symmetry": "E2", "area_percent_of_strongest": 2, "kinetic_energy_and_motion": "S 83%, Ga 17%; stretches Ga–S"}, {"frequency_cm-1": 321, "symmetry": "A", "area_percent_of_strongest": 2, "kinetic_energy_and_motion": "S 83%, Ga 17%; stretches Ga–S"}, {"frequency_cm-1": 323, "symmetry": "E1", "area_percent_of_strongest": 1, "kinetic_energy_and_motion": "S 79%, Ga 21%; stretches Ga–S"}, {"frequency_cm-1": 325, "symmetry": "E1", "area_percent_of_strongest": 2, "kinetic_energy_and_motion": "S 83%, Ga 17%; stretches Ga–S"}, {"frequency_cm-1": 331, "symmetry": "A", "area_percent_of_strongest": 5, "kinetic_energy_and_motion": "S 75%, Ga 25%; stretches Ga–S"}, {"frequency_cm-1": 331, "symmetry": "E2", "area_percent_of_strongest": "<1", "kinetic_energy_and_motion": "S 83%, Ga 17%; stretches Ga–S"}, {"frequency_cm-1": 343, "symmetry": "E2", "area_percent_of_strongest": 3, "kinetic_energy_and_motion": "S 86%; stretches Ga–S"}, {"frequency_cm-1": 346, "symmetry": "E1", "area_percent_of_strongest": "<1", "kinetic_energy_and_motion": "S 87%; stretches Ga–S"}, {"frequency_cm-1": 352, "symmetry": "A", "area_percent_of_strongest": "<1", "kinetic_energy_and_motion": "S 92%; stretches Ga–S"}, {"frequency_cm-1": 356, "symmetry": "E2", "area_percent_of_strongest": "<1", "kinetic_energy_and_motion": "S 87%; stretches Ga–S"}, {"frequency_cm-1": 364, "symmetry": "E1", "area_percent_of_strongest": 2, "kinetic_energy_and_motion": "S 80%, Ga 20%; stretches Ga–S"}, {"frequency_cm-1": 383, "symmetry": "A", "area_percent_of_strongest": 20, "kinetic_energy_and_motion": "S 64%, Ga 36%; stretches Ga–S"}, {"frequency_cm-1": 385, "symmetry": "E2", "area_percent_of_strongest": 2, "kinetic_energy_and_motion": "S 68%, Ga 32%; stretches Ga–S"}, {"frequency_cm-1": 389, "symmetry": "E1", "area_percent_of_strongest": 2, "kinetic_energy_and_motion": "S 63%, Ga 37%; stretches Ga–S"}, {"frequency_cm-1": 405, "symmetry": "A", "area_percent_of_strongest": "<1", "kinetic_energy_and_motion": "S 79%, Ga 21%; stretches Ga–S"}, {"frequency_cm-1": 406, "symmetry": "E1", "area_percent_of_strongest": 1, "kinetic_energy_and_motion": "S 80%, Ga 20%; stretches Ga–S"}, {"frequency_cm-1": 406, "symmetry": "E2", "area_percent_of_strongest": "<1", "kinetic_energy_and_motion": "S 80%, Ga 20%; stretches Ga–S"}], "optical_modes_by_where_symmetry_allows_them": {"Raman": "15E2", "Raman and infrared": "14A + 14E1", "neither Raman nor infrared": "15B"}, "mean_electronic_permittivity": 5.46}, "measured": ["Measured on Ga2S3 (γ, F-43m): electronic permittivity 5.8 (298 K, infrared reflectivity)."], "structure": {"cell": {"a": 6.477, "c": 18.14}, "sites": [["Ga", "6a", 0.0055, 0.3316, 0], ["Ga", "6a", 0.0183, 0.364, 0.6636], ["S", "6a", 0.0014, 0.3457, 0.872], ["S", "6a", 0.0149, 0.3337, 0.5363], ["S", "6a", 0.0138, 0.6744, 0.7113]], "relaxed_in": "r²SCAN", "starting_structure": "a calculated one from the Materials Cloud three-dimensional crystals database, as copied in the data set Massive Atomic Diversity"}, "ground_state": {"method": "r²SCAN", "program": "dft", "energy_above_hull_meV_per_atom": 0, "magnetic_order": "none"}, "notes_on_the_results": {"notes": ["Its lines under 50 cm⁻¹ aren't counted among the strongest, in the shares or in the efficiencies. They lie close to the laser's own line, and their areas go nearly as the inverse square of an unsure frequency. As calculated, and in percent of the strongest line above 50 cm⁻¹, those areas are 3 at 45, 3 at 45 and 1 at 48 cm⁻¹.", "In the vibration at 227 cm⁻¹, with the largest move of an atom taken as 0.1 Å, the first-order changes of length include 0.00 to +0.07 Å for Ga–S (2.20 to 2.34 Å long, and changing most at 2.31).", "For the three strongest lines above 50 cm⁻¹, the sites with at least 15% of the kinetic energy are: S1 (36%) and S2 (34%) in the A line at 227 cm⁻¹; S3 (57%) and Ga1 (22%) in the A line at 383 cm⁻¹; Ga2 (33%), Ga1 (29%) and S1 (18%) in the E2 line at 140 cm⁻¹. An element's sites are numbered in the structure's order.", "With a least direct gap of only 2.31 eV in r²SCAN, the Raman strengths are rough, and in our test a gap of 1.2 eV gave ZnO the wrong strongest line. They grow fast as a gap narrows, so any error in the gap shows in them, and a laser of 2.33 eV that is near the real gap, or above it, gives other strengths, by resonance.", "Polar modes are given at their transverse frequencies, with only the Raman area that is scattered within about 15 cm⁻¹ of those. Their longitudinal and oblique waves scatter at other frequencies, up to 427 cm⁻¹, and are left out of the lines, the total and the shares.", "A separate calculation of its harmonic spectrum, by frozen waves, found no imaginary mode at its own wavevectors."]}, "run_times": {"this_property": ["r²SCAN DFPT Γ-point phonons, permittivity and Born charges with their ground state (30 atoms, 50 k-points, further k-points of its own for the field's response): 4.8 min on 16 vCPUs (AMD EPYC).", "r²SCAN DFPT Raman tensors and χ⁽²⁾ with their ground state (30 atoms, 32 k-points, 72-point k-mesh for the density and further k-points of its own for the field's response): 11 min on 16 vCPUs (AMD EPYC).", "Together these used 4.3 vCPU-hours."]}}